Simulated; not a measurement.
{"formula": "HfZr2Ir", "space_group": "I-42m", "property": "Mössbauer parameters", "of": {"nucleus": "193Ir"}, "method": {"name": "r²SCAN", "program": "dft", "known_error": "These runs use the DFT code's usual PAW data, as the ground state did."}, "notes": ["The hyperfine field rests on the calculated magnetic order, leaves out its orbital and dipolar parts, which can be as large, and isn't given as a value. It has hardly been tested at this nucleus, and may be several times off.", "Spin–orbit coupling is left out, which can move the gradients at and beside Hf and Ir. In our tests it moved some heavy elements' by next to nothing, and Bi's in Bi₂Se₃ by over half.", "The gradients are those of the magnetic state, whose order, uneven filling of the orbitals or slight distortion can give a site a gradient or an asymmetry that the structure's symmetry forbids."], "caution": "The crystal's structure or ground state is in some doubt; see the notes after the results.", "values": {"sites": {"Ir": {"isomer_shift_mm_per_s": 2.58, "quadrupole_splitting_mm_per_s": 4.07, "Vzz_1e21_V_per_m2": 24.4, "asymmetry": 0.72, "Vzz_axis": "at right angles to c", "contact_hyperfine_field_T": null}}}, "structure": {"cell": {"a": 10.735, "c": 5.716}, "sites": [["Hf", "8i", 0.2054, 0.2054, 0.2603], ["Zr", "8f", 0.3529, 0, 0], ["Zr", "8i", 0.096, 0.096, 0.7631], ["Ir", "8g", 0.2914, 0, 0.5]], "relaxed_in": "r²SCAN", "starting_structure": "a calculated one, made by putting other elements into a structure from the Materials Project or the Crystallography Open Database and relaxing it with the learned potential PET-OMat"}, "ground_state": {"method": "r²SCAN", "program": "dft", "energy_above_hull_meV_per_atom": 33, "magnetic_order": "ferromagnetic", "kind_of_order_is_decided_in_this_method": false}, "notes_on_the_results": {"notes": ["The parameters are for atoms at rest. Velocities are for the γ ray of 73 keV. The splitting has the sign of eQVzz, for the ground level's tabulated quadrupole moment Q of +751 mb (Stone, IAEA, INDC(NDS)-0833, 2021).", "At Ir the calculation gives a contact hyperfine field of +3.4 T, counted as positive along the crystal's net spin moment.", "By Löwdin's projections in the DFT code, Ir's d orbitals hold 7.96 electrons, and dxy + dx²−y² − (dxz + dyz)/2 − dz² is −0.02, with z along the axis of Vzz. These counts move charge from anions to cations, so they compare only between sites with like neighbours, and to about 0.03 electron. A positive imbalance makes Vzz more positive, but uneven p orbitals, which aren't counted, often outweigh it.", "The isomer shift is against Ir metal, from the density at the nucleus by a straight line that is fitted to the measured shifts of 7 sites. So few sites make the known error itself unsure, and five of them are complex ions, which we calculated in salts of our own choice.", "The remaining notes are on the crystal's structure and ground state.", "The magnetic order is undecided, since the lowest states are too close to rank with confidence. DFT often gives a metal weak moments that the real one lacks, so this one's may not be real."]}, "run_times": {"this_property": ["r²SCAN single point with electric field gradients (16 atoms, 648 k-points, spin-polarised): 2.9 min on 16 vCPUs (Intel Xeon).", "r²SCAN single point with electric field gradients on a coarser k-mesh as a check (16 atoms, 320 k-points, spin-polarised): 9.0 min on 4 vCPUs (Intel Xeon).", "r²SCAN single point (16 atoms, 320 k-points, spin-polarised): 62 s on 16 vCPUs (AMD EPYC).", "Together these used 98 vCPU-minutes."]}}